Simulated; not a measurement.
{"formula": "TiFePd4", "space_group": "Cmmm", "property": "orbital make-up of the electronic states", "method": {"name": "r²SCAN, with Löwdin's projections of the states", "program": "our DFT code", "known_error": "In our tests on 61 crystals, our DFT code and VASP agreed within 0.05 eV on a centre and 1 point on a share nine times in ten, but another choice of orbitals often changes a share by 10 to 60% of itself, and typically moves a centre by 0.1 eV, or by 0.3 for an early metal's d and 0.7 for a metal's p."}, "notes": ["Our DFT code projects the states on free atoms' orbitals, made orthogonal by Löwdin's method, and our own script averages over energy, so counts and shares are approximate.", "A shell's centre is the mean energy of the middle 80% of its filled states, over all its element's atoms, and its marks are the means around their 10% and 90% points. Its count includes its share of the bonds, so a formally empty shell has one too.", "Energies are from the Fermi level, and states are counted down to −12 eV, or −17 for Ti 3d. A shell may have gaps between its marks, so its centre is a mean and needn't be a level. Weight in a distant band can pull a mark far out, and the centre too.", "Densities of states are of both spins, and are converged to about 5%, except beside narrow peaks and in dips. Those at the Fermi level are averaged over about 0.1 eV, so beside a steep edge they take in its tail.", "The rest of the states lies in shells that aren't named, such as most elements' outer s, or in no orbital, as between the atoms. Most metals' empty p shells aren't projected on, so their neighbours' counts and shares take in part of that weight.", "The remaining notes are on the crystal's structure and ground state.", "r²SCAN puts the magnetic metals Cr, Fe and Co too low in energy beside many of their compounds, so one that has been made can seem unstable, most of all where that element is among its competing phases.", "r²SCAN can give a metal moments that are too large, or that the real one lacks, and can choose the wrong order."], "values": {"filled_shells": {"Ti 3d": {"electrons_per_atom": 2.7, "centre_eV": -2.57, "lower_mark_eV": -5.0, "upper_mark_eV": -0.3}, "Fe 3d": {"electrons_per_atom": 6.5, "centre_eV": -3.2, "lower_mark_eV": -5.0, "upper_mark_eV": -0.7}, "Pd 4d": {"electrons_per_atom": 9.3, "centre_eV": -3.26, "lower_mark_eV": -5.1, "upper_mark_eV": -1.4}}, "states_at_the_fermi_level_per_eV_per_atom": 0.56, "mean_states_per_eV_per_atom_in_ranges_from_the_fermi_level": {"−1.5 to 0 eV": 0.8, "−0.3 to 0 eV": 0.58, "0 to 0.3 eV": 0.66, "0 to 1.5 eV": 0.83}, "shares_at_the_fermi_level_percent": {"Pd 4d": 29, "Ti 3d": 26, "Fe 3d": 22, "the rest": 23}, "states_at_the_fermi_level_per_eV_per_atom_of_its_element": {"Ti 3d": 0.87, "Fe 3d": 0.74, "Pd 4d": 0.25}}, "structure": {"cell": {"a": 3.899, "b": 11.39, "c": 3.935}, "sites": [["Ti", "2a", 0, 0, 0], ["Fe", "2c", 0.5, 0, 0.5], ["Pd", "4i", 0, 0.3429, 0], ["Pd", "4j", 0, 0.1598, 0.5]], "relaxed_in": "r²SCAN", "starting_structure": "a calculated one from the Alexandria database"}, "ground_state": {"method": "r²SCAN", "program": "our DFT code", "energy_above_hull_meV_per_atom": 73, "magnetic_order": "ferromagnetic"}, "notes_on_the_results": {"notes": ["Within 1.5 eV of the Fermi level the density of states, per eV and atom and averaged over about 0.1 eV, is highest (1.43) at the lower end of that range. Within 1.5 eV of the Fermi level it is lowest (0.55) at −0.10 eV."]}, "run_times": {"this_property": ["Our DFT code, r²SCAN single point with density of states (6 atoms, 900 k-points, 5,508-point k-mesh for the density of states, spin-polarised): 94 s on 16 vCPUs (Intel Xeon)."]}}